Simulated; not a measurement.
{"formula": "C13H10CuN2O4", "space_group": "P2_1", "property": "refractive index and optical absorption", "method": {"name": "r²SCAN+rVV10 by independent particles, moved to HSE06's gap, without excitons, local fields, phonons or spin–orbit coupling", "program": "dft", "known_error": "We have no test on magnets, and in our tests on 54 other crystals with direct gaps over 1.2 eV, it missed the refractive index measured below the gap by 3% on average."}, "notes": ["The onsets share the error of HSE06's gap. In our tests on nine magnetic oxides of copper, HSE06's gap was always wider than the measured one, by 1.4 eV on average.", "Coordinates of k are in the reciprocal axes of the conventional cell.", "The remaining notes are on the crystal's structure and ground state.", "r²SCAN binds monovalent Cu in oxides too weakly against divalent Cu and the metal, by about 0.1 eV for each Cu atom in our test against measurement. So it makes Cu₂O unstable against CuO and Cu, though the real one is stable.", "Without a U, the gap in r²SCAN+rVV10 of a compound with moments on an open d shell can be several times too narrow.", "r²SCAN+rVV10 can choose the wrong magnetic order, or give one to a crystal that really has none."], "caution": "Some of these results are doubtful; see the notes after them.", "structure": {"cell": {"a": 6.635, "b": 6.072, "c": 14.333, "beta": 97.74}, "sites": [["N", "2a", 0.1088, 0, 0.1148], ["N", "2a", 0.1789, 0.1164, 0.2744], ["H", "2a", 0.0547, 0.2451, 0.0137], ["H", "2a", 0.1193, 0.552, 0.1289], ["H", "2a", 0.1656, 0.7951, 0.2305], ["H", "2a", 0.1908, 0.4511, 0.3018], ["H", "2a", 0.2754, 0.8665, 0.5785], ["H", "2a", 0.274, 0.3313, 0.7557], ["H", "2a", 0.354, 0.6469, 0.701], ["H", "2a", 0.3234, 0.257, 0.9267], ["H", "2a", 0.4082, 0.572, 0.8725], ["H", "2a", 0.386, 0.8773, 0.9859], ["Cu", "2a", 0.2319, 0.967, 0.4165], ["C", "2a", 0.0832, 0.1456, 0.5696], ["C", "2a", 0.0953, 0.2114, 0.0884], ["C", "2a", 0.1281, 0.3826, 0.1525], ["C", "2a", 0.1519, 0.9642, 0.2068], ["C", "2a", 0.1677, 0.3273, 0.2469], ["C", "2a", 0.2795, 0.0282, 0.6127], ["C", "2a", 0.3095, -0.0062, 0.7171], ["C", "2a", 0.3044, 0.1656, 0.7813], ["C", "2a", 0.3468, 0.7802, 0.7511], ["C", "2a", 0.3333, 0.1233, 0.8774], ["C", "2a", 0.3775, 0.7384, 0.8473], ["C", "2a", 0.3695, 0.9099, 0.9109], ["C", "2a", 0.449, 0.1565, 0.5731], ["O", "2a", 0.0178, 0.7474, 0.3764], ["O", "2a", 0.0393, 0.1367, 0.4811], ["O", "2a", 0.4314, 0.7695, 0.3708], ["O", "2a", 0.4541, 0.1444, 0.4855]], "relaxed_in": "r²SCAN+rVV10", "starting_structure": "a measured one from the Crystallography Open Database"}, "values": {"refractive_index_at_long_wavelengths": 1.71, "electronic_permittivity": 2.93, "refractive_index_at_589_nm": 1.74, "refractive_index_at_589_nm_by_polarisation": {"along a": 1.59, "along b": 1.77, "perpendicular to the ab plane": 1.84}, "birefringence_at_long_wavelengths": 0.242, "birefringence_at_589_nm": 0.255, "abbe_number": 37, "onset_of_direct_absorption_at_1_per_μm_eV": 4.0, "onset_above_band_gap_eV": 0.24, "onset_of_direct_absorption_at_10_per_μm_eV": 4.72, "direct_absorption_at_589_nm_per_μm": 0, "efficiency_of_an_ideal_solar_cell_0.5_μm_thick_by_direct_absorption_percent": 0.0}, "ground_state": {"method": "r²SCAN+rVV10", "program": "dft", "energy_above_hull_meV_per_atom": 238, "magnetic_order": "ferromagnetic", "kind_of_order_is_decided_in_this_method": false}, "notes_on_the_results": {"notes": ["Every transition is moved up by 2.40 eV, which makes the least direct gap 3.97 eV, as in HSE06. The band gap in HSE06 is 3.76 eV, and without a phonon or the flip of a spin nothing is absorbed between the two.", "The transition across r²SCAN+rVV10's least direct gap, at the zone-boundary point k = (0.5, 0, −0.5), is forbidden or nearly so: its Kane energy 2|p|²/m is under 0.01 eV. No transition at that point up to 3.0 eV higher has a mean Kane energy of 1 eV.", "The polarisations' onsets lie close together: their spread, from where one reaches 1 per μm to where all do, is 0.03 eV.", "Up to 11 eV, the mean ε₂, smoothed, has peaks of 0.86 at 4.8 eV, 1.7 at 6.9 eV, 6.7 at 7.6 eV and 2.2 at 8.8 eV.", "The shift exceeds the gap that it corrects, so the strength of the absorption near the edge is uncertain. Where that absorption is strong, the index is uncertain too, even at long wavelengths. In a magnet one shift for all transitions is crude, and those within an ion's own shell, which colour many such crystals, are missing. Local fields would lower the index and the absorption most for light polarised perpendicular to its layers. In our tests on four layered semiconductors, that index less the one within the layers was 0.2 to 0.6 too high, so a large birefringence may be half the real one, and a small one many times too small or of the wrong sign.", "The remaining notes are on the crystal's structure and ground state.", "The magnetic order is undecided, since the lowest states are too close to rank with confidence."]}, "run_times": {"this_property": ["HSE06 single point with band energies (60 atoms, 18 k-points, bands at 7 k-points, spin-polarised): 2.3 min on 32 vCPUs (AMD EPYC).", "r²SCAN+rVV10 single point with independent-particle optics, 2 runs (60 atoms, 72 k-points, spin-polarised): 3.3 min (1 k-point for the optics, 77 empty bands) and 44 min (141 empty bands) on 16 vCPUs (AMD EPYC).", "Together these used 14 vCPU-hours."]}}